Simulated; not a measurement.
{"formula": "WO(P2O7)", "space_group": "C2/m", "property": "point defect", "of": {"defect": "O vacancy", "site": ["O", "8j", 0.112, 0.2648, 0.1089]}, "method": {"name": "DD-RSH-CAM supercell at one k-point, with the atoms held where r²SCAN+rVV10 left them after a search in PBEsol, and corrected for its size", "program": "VASP 6.6.1, with our DFT code for the band gap and the permittivities, and pydefect 0.10.1 for the correction", "known_error": "Seven anion vacancies' levels were 0.2 eV from measured ones on average."}, "notes": ["Only the nearest neighbours are listed, so longer bonds may be left out.", "The remaining notes are on the crystal's structure and ground state.", "The gap in r²SCAN+rVV10 is typically 20 to 30% too narrow, by our tests."], "caution": "Some of these results are doubtful; see the notes after them.", "structure": {"cell": {"a": 15.392, "b": 5.148, "c": 6.901, "beta": 102.55}, "sites": [["W", "4i", 0.0996, 0, 0.2943], ["P", "4i", 0.3365, 0, 0.9531], ["P", "4i", 0.3406, 0, 0.3866], ["O", "4i", 0.0126, 0, 0.7554], ["O", "4i", 0.2424, 0, 0.3611], ["O", "4i", 0.24, 0, 0.8814], ["O", "4i", 0.3733, 0, 0.1872], ["O", "8j", 0.112, 0.2648, 0.1089], ["O", "8j", 0.1142, 0.2621, 0.5012]], "relaxed_in": "r²SCAN+rVV10", "starting_structure": "a calculated one from the Materials Project"}, "values": {"host_band_gap_eV": 5.4, "stable_charges": null, "transition_levels": [{"charges": "+2/+1", "above_valence_band_eV": 3.36, "below_conduction_band_eV": 2.03}, {"charges": "+1/-1", "above_valence_band_eV": null, "below_conduction_band_eV": null}]}, "ground_state": {"method": "r²SCAN+rVV10", "program": "our DFT code", "energy_above_hull_meV_per_atom": 0, "magnetic_order": "none"}, "notes_on_the_results": {"notes": ["Charges from +2 to −2 were calculated, in a supercell of 88 atoms whose images lie 9.5 Å apart. There, at one mean-value k-point, away from Γ, VASP relaxed 15 defect structures with PBEsol, and then, with r²SCAN+rVV10, the best at each charge that the defect held. A relaxation stops, often at its first step in the second functional, once it is predicted to gain under 4 meV more in the first or 8 meV in the second, and that gain is counted. One that runs out of steps may have up to 50 meV left. The size correction (after Kumagai and Oba) uses a static permittivity of 4.6 to 14.0 by axis. Of three sites it is on the one that is lowest at a charge of +2, by 1.12 and 3.80 eV in PBEsol. Its other charges were started only there, and on another site its levels may differ. Of the six sites that O has, only three were calculated.", "VASP then ran DD-RSH-CAM on five of the defect's structures and on the perfect cell, with the atoms held. Those are the states that were stable in r²SCAN or might become so, and the hybrid hasn't tested any other charge. The valence-band top is the perfect cell's highest level, moved by r²SCAN's step from its k-point to the true top, and the gap of 5.4 eV is DD-RSH-CAM's by our DFT code. These values leave out spin–orbit coupling, which hardly changes the ground state's gap. DD-RSH-CAM's share of exact exchange falls from 100% at short range to 30% at long range, which is the inverse of the crystal's electronic permittivity, and is half way between at 0.3 Å. Where a band edge is made of d levels whose shell isn't full, DD-RSH-CAM's gap can be far too wide: by 1 to 3 eV in the monoxides from MnO to NiO (Liu et al., 2020, J. Phys.: Condens. Matter 32, 015502). In our tests it is 0.7 eV too wide in TiO₂, whose shell is empty, and in LiCoO₂, whose cobalt has no moment, it is 6.5 eV where HSE06 gives 4.2.", "As the Fermi level rises through the gap, the defect's charge seems to go from +2 to +1, then −1. (+2/+1) lies 3.36 eV above the valence-band top and 2.03 eV below the conduction-band bottom. (+1/−1) isn't settled: at a charge of 0, a further electron may well be held like the one before it, but this method can't show by how much. Whatever that state's energy, the charges +1 and −1 cross 5.10 eV above the valence-band top and 0.30 eV below the conduction-band bottom, so the donor level is at least that deep. The charge of −1 may not be stable at all, since the state at a charge of 0 may lie lower.", "Counting from the valence-band top, the study from r²SCAN+rVV10's energies, in HSE06's gap of 3.6 eV, has (+2/+1) at 2.25 eV; (+1/0) not settled. That puts (+2/+1) 1.35 eV below HSE06's conduction-band bottom. That study's energy at a charge of +1 isn't plain r²SCAN's, whose self-interaction tends to spread a carrier. The trapped electron's energy is taken from its orbital, as calculated in the same structure without that carrier.", "At a charge of +2, one O atom nearby moves 1.2 Å, to lie between two empty sites, and then has 1 W at 1.68 Å, while one other O atom moves 0.7 Å. At a charge of +1, with one unpaired electron and 82% of the atoms' spin on one W, one O atom nearby moves 1.3 Å, to lie between two empty sites, and then has 1 W at 1.68 Å, while one other O atom moves 0.7 Å. At a charge of −1, with one unpaired electron and 79% of the atoms' spin on one W, its nearest P (at first 1.56 Å away) moves about 0.35 Å inwards.", "At a charge of +1, DD-RSH-CAM leaves a force of 1.5 eV/Å, net of any in the perfect cell, on an atom, so that state might gain up to some tenths of an eV by relaxing. With self-interaction taken out, the study in r²SCAN traps an electron 1.35 eV from the conduction-band bottom, at a charge of +1. Methods can differ by half an eV or more on such a carrier, even on one structure.", "These further numbers aren't settled. By DD-RSH-CAM's own states, at +2, +1, 0 and −1, (+1/0) lies 0.98 eV inside the conduction band."]}, "run_times": {"this_property": ["Our DFT code, r²SCAN DFPT permittivity and Born charges with their ground state (22 atoms, 72 k-points, further k-points of its own for the field's response): 36 s on 16 vCPUs (AMD EPYC).", "Our DFT code, RPA@r²SCAN dielectric matrix at one q-point with its ground state (22 atoms, 4 k-points, 1,113 empty bands, 150 eV screening cutoff): 32 s on 16 vCPUs (AMD EPYC).", "Our DFT code, DD-RSH-CAM single point (22 atoms, 48 k-points): 2.5 min on 16 vCPUs (AMD EPYC).", "Our DFT code, DD-RSH-CAM's screened stand-in single point with band energies (22 atoms, 48 k-points, bands at 2 k-points): 2.9 min on 16 vCPUs (AMD EPYC).", "Our DFT code, r²SCAN single point (22 atoms, 48 k-points): 15 s on 4 vCPUs (AMD EPYC).", "Our DFT code, r²SCAN single point (22 atoms, 144 k-points): 9 s on 16 vCPUs (AMD EPYC).", "Our DFT code, r²SCAN single point with band energies, 2 runs (22 atoms, 48 k-points): 7 s (bands at 38 k-points) and 10 s (bands at 78 k-points) on 16 vCPUs (AMD EPYC).", "Our DFT code, HSE06 single point with band energies (22 atoms, 48 k-points, bands at 2 k-points): 2.2 min on 16 vCPUs (AMD EPYC).", "Our DFT code, r²SCAN single point with band energies (22 atoms, 100 k-points, bands at 4 k-points): 8 s on 16 vCPUs (AMD EPYC).", "Our DFT code, r²SCAN DFPT Γ-point phonons, permittivity and Born charges with their ground state (22 atoms, 72 k-points, further k-points of its own for the field's response): 71 s on 16 vCPUs (AMD EPYC).", "pydefect, finite-size charge corrections, 21 runs: 2 to 8 s each on 4 vCPUs (AMD EPYC), summing to 59 s.", "Its runs, timed or not, include those on the perfect crystal, and the semilocal search for the defect's structures."]}}